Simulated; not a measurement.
{"fragment": "star-C4", "formula": "C4", "abbreviations": {"star-C4": "three bare carbon atoms around a fourth, C4"}, "face": "MnP-type RhSi(011)", "about": "Part of a survey of atoms and small clusters of C, B, Si and P, some with N or O, which a precursor or co-reactant might leave in the thermal atomic layer deposition of RhSi on itself. The slab was cut from the crystal at rev-vdW-DF2's lattice (a = 5.570, b = 3.107, c = 6.393 Å), and is 7.0 Å thick, with its lowest 50% of atoms held and Si outermost. In rev-vdW-DF2 it had the lowest surface energy of 38 endings of 9 low-index faces that aren't polar, each in its smallest cell, at chemical potentials midway between those of the film's equilibria with its two neighbouring solids. In rev-vdW-DF2's tests of this slab with Cl, CO and an adatom, a finer k-mesh than the energies' moved an energy of adsorption by up to 0.02 eV (1.2%), and more held layers by 0.05 eV (3.8%), where the percentages are of those energies' mean size. The film is taken to be this form of the crystal, though it may grow in another, or be amorphous.", "method": "Plane-wave PAW DFT. rev-vdW-DF2 made the structures and vibrations, from starts that learned potentials proposed, and r²SCAN+rVV10, optB88-vdW and RPBE are single points on those structures. optB88-vdW is close kin to rev-vdW-DF2, so their agreement shows little, and RPBE has no dispersion, so it binds large fragments too weakly. A star marks what is adsorbed. Each fragment is alone in its cell on a clean face, where a film that grows is crowded and rough. Energies are electronic, with no zero-point energy unless they say so. The slab is Rh48Si48, with its lowest 48 atoms held, in a cell of 1.58 nm² by 22.5 Å, with a dipole correction. Its k-mesh is 2×2 shifted for structures and 2×2 shifted for energies, which are extrapolated from a Gaussian smearing of 0.2 eV. Each energy had a search for lower electronic states. rev-vdW-DF2's also tested for a magnet, and the other methods have spin only where it found one. Free molecules and solids were relaxed in rev-vdW-DF2 too, in cells and meshes of their own, and each method has one cutoff for them and the slab. Atoms count as bonded within 1.22 times the sum of their covalent radii plus 0.1 Å, and hollows of different stacking aren't told apart. Wavenumbers are with the slab held still, so by the reduced mass the stretch of a bond to one of its atoms is too low, by up to about half where that atom is much the lighter.", "search": "The learned potential PET-MAD relaxed 112 starts, which were made by docking it at random sites. It then tried 64 changes to the lowest. Another learned potential relaxed 144 more starts. DFT relaxed 2 of the proposed structures.", "known_errors": ["Against 9 binding energies of H, O and small molecules on Ru, Rh and Ir, derived from measurements, the mean absolute error was 0.33 eV (29% of the mean size) in rev-vdW-DF2, 0.49 (43%) in r²SCAN+rVV10, 0.33 (29%) in optB88-vdW and 0.29 (25%) in RPBE. In rev-vdW-DF2, all of them were too strong. RPBE's error is mostly that of NH₃ and two alkanes, which it binds too weakly or not at all. In rev-vdW-DF2, 7 differences between them of over 0.2 eV (0.61 on average) were 25% off, and 100% had the right sign. So rev-vdW-DF2 missed our pass mark (0.2 eV and 25%, with differences under 50% off and 85% right in sign). Trends between faces are barely tested. No measured case had a halogen, a precursor or a large ligand, or was on Mo or a compound.", "No measured case had B, Si, P, a bare cluster or a C–C scission, and the error in an energy of formation grows with each atom.", "A random 75 early fragments were searched again, about three times as hard and from another seed. In rev-vdW-DF2 that found a state over 0.1 eV lower (3% of a mean formation energy) in 6 of them, by at most 0.8 eV. The larger ones among them had had about 50 to 65 starts on PET-MAD, where later ones have 112."], "first_starts_that_became_something_else_on_PET-MAD": {"CCCC*": 32, "cyclo[C(C)CC]*": 16, "[C]1[C]2[C][C]12*": 5}, "formation_energy_eV": {"reaction": "4 CH4(g) → star-C4* + 8 H2(g)", "rev-vdW-DF2": 9.67, "r²SCAN+rVV10": 10.68, "optB88-vdW": 9.73, "RPBE": 10.93, "range": "1.26 eV, 12% of their mean size (1.01 eV without RPBE)", "signs": "agree"}, "formation_energy_per_atom_eV": {"rev-vdW-DF2": 2.42, "r²SCAN+rVV10": 2.67, "optB88-vdW": 2.43, "RPBE": 2.73}, "in_rev-vdW-DF2": {"bonded": "C to 2 Rh and 1 Si; C to 2 Rh; C to 1 Rh and 1 Si", "bonds_to_the_slab_Å": {"C1–Si(s)": [1.84], "C1–Rh(s)": [2.08, 2.26], "C3–Rh(s)": [1.99, 2.04], "C4–Si(s)": [1.85], "C4–Rh(s)": [2.06]}, "own_bonds_Å": {"C1–C2": 1.46, "C2–C3": 1.42, "C2–C4": 1.41}, "bader_charge_e": -2.02, "bader_charges_e": {"C1": -0.92, "C2": 0.02, "C3": -0.27, "C4": -0.85}, "work_function_eV": {"clean": 4.84, "with_it": 4.93}, "d_band_centre_of_the_bonded_atoms_when_clean_eV": -2.06, "largest_move_of_a_slab_atom_Å": 0.39, "wavenumbers_cm-1": "281 349 388 408 481 488 510 544 662 1037 1125 1263", "poses_and_their_eV_above_it_on_the_structures_mesh": [["C to 2 Rh and 1 Si; C to 2 Rh; C to 1 Rh and 1 Si", 0.0], ["C to 2 Rh and 1 Si (×2); C to 1 Rh; C to 1 Rh and 1 Si", 0.29]], "structure_Å": "C1 0.00 0.00 0.87; C2 -1.00 0.96 1.33; C3 -0.54 2.22 0.84; C4 -2.38 0.93 1.07; Rh(s) -0.66 -1.03 -0.81; Rh(s) 0.84 1.57 -0.52; Si(s) 1.65 -0.66 0.38; Rh(s) -1.11 3.49 -0.58; Rh(s) -3.26 -0.02 -0.53; Si(s) -3.21 2.41 0.32"}, "run_times": ["a search for a fragment's poses with the learned potential PET-MAD (100 atoms): 610 s on 16 vCPUs (Intel Xeon).", "relaxations with a learned potential, and not DFT (100 atoms): 22 s on one shared H100.", "rev-vdW-DF2 relaxation of a slab, 3 runs (96 to 100 atoms): 34 to 173 s each on 16 vCPUs (AMD EPYC, Intel Xeon).", "rev-vdW-DF2 single point on a slab, with a search for lower electronic states, 3 runs (96 to 100 atoms): 20 to 293 s each on 16 vCPUs (AMD EPYC, Intel Xeon).", "r²SCAN+rVV10 single point on a slab, with a search for lower electronic states, 2 runs (96 to 100 atoms): 98 to 443 s each on 16 vCPUs (AMD EPYC, Intel Xeon).", "optB88-vdW single point on a slab, with a search for lower electronic states, 2 runs (96 to 100 atoms): 34 to 64 s each on 16 vCPUs (AMD EPYC, Intel Xeon).", "RPBE single point on a slab, with a search for lower electronic states, 2 runs (96 to 100 atoms): 19 to 26 s each on 16 vCPUs (AMD EPYC).", "rev-vdW-DF2 force constants of an adsorbate by finite differences in the DFT code (100 atoms): 638 s on 16 vCPUs (Intel Xeon)."]}